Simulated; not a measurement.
{"formula": "FeBPO4(OH)2", "space_group": "P3_221", "property": "orbital make-up of the electronic states", "method": {"name": "r²SCAN+U (U = 2.5 eV on Fe), with Löwdin's projections of the states", "program": "our DFT code", "known_error": "In our tests on eleven compounds of Cr to Ni, VASP's U, which acts on other orbitals than our DFT code's, gave the d states 1 to 9 points more of the valence edge, in one made the lowest empty state another band's, and moved the d states' centre up by up to 0.4 eV and the anion's p down by up to 0.6 in the five where those were compared, while another choice of orbitals often changes a share by 10 to 60% of itself."}, "notes": ["Our DFT code projects the states on free atoms' orbitals, made orthogonal by Löwdin's method, and our own script averages over energy, so counts and shares are approximate.", "A shell's centre is the mean energy of the middle 80% of its filled states, over all its element's atoms, and its marks are the means around their 10% and 90% points. Its count includes its share of the bonds, so a formally empty shell has one too.", "Energies are from the valence-band top, and states are counted down to −12 eV. A shell may have gaps between its marks, so its centre is a mean and needn't be a level. Weight in a distant band can pull a mark far out, and the centre too.", "The U lowers the filled states of the shell that it acts on and raises the empty ones, so these figures depend on its size.", "The shares of the highest filled and the lowest empty state are means over any states that are degenerate with them. Those within 0.3 eV can differ, since a flatter band nearby can outweigh that state.", "The rest of the states lies in shells that aren't named, such as most elements' outer s, or in no orbital, as between the atoms. Most metals' empty p shells aren't projected on, so their neighbours' counts and shares take in part of that weight.", "The remaining notes are on the crystal's structure and ground state.", "In our tests on oxides, the gap in r²SCAN with a U missed measured ones by 0.5 eV on average, and was about as often too wide as too narrow.", "r²SCAN+U can choose the wrong magnetic order, or give one to a crystal that really has none."], "caution": "Some of these results are doubtful; see the notes after them.", "structure": {"cell": {"a": 7.498, "c": 12.875}, "sites": [["Fe", "3a", 0.1383, 0, "2/3"], ["Fe", "3b", 0.2373, 0, "1/6"], ["H", "6c", 0.1153, 0.6414, 0.6664], ["H", "6c", 0.2678, 0.5683, 0.9225], ["B", "6c", 0.2597, 0.5712, 0.4577], ["P", "6c", 0.0656, 0.3199, 0.0965], ["O", "6c", 0.0313, 0.2221, 0.6667], ["O", "6c", 0.077, 0.475, 0.5261], ["O", "6c", 0.0923, 0.8844, 0.5129], ["O", "6c", 0.1709, 0.7512, 0.7171], ["O", "6c", 0.2158, 0.5522, 0.852], ["O", "6c", 0.2504, 0.7342, 0.394]], "relaxed_in": "r²SCAN+U (U = 2.5 eV on Fe)", "starting_structure": "a calculated one from the Materials Project"}, "values": {"filled_shells": {"Fe 3d": {"electrons_per_atom": 6.2, "centre_eV": -3.32, "lower_mark_eV": -6.3, "upper_mark_eV": -0.4}, "H 1s": {"electrons_per_atom": 0.3, "centre_eV": -8.61, "lower_mark_eV": -10.1, "upper_mark_eV": -5.5}, "B 2p": {"electrons_per_atom": 1.1, "centre_eV": -8.33, "lower_mark_eV": -10.3, "upper_mark_eV": -5.1}, "P 3p": {"electrons_per_atom": 1.1, "centre_eV": -7.49, "lower_mark_eV": -10.0, "upper_mark_eV": -4.4}, "O 2p": {"electrons_per_atom": 5.0, "centre_eV": -5.27, "lower_mark_eV": -9.3, "upper_mark_eV": -2.6}}, "shares_within_0.3_eV_of_the_valence_band_top_percent": {"Fe 3d": 93, "O 2p": 5, "the rest": 1}, "shares_within_0.3_eV_of_the_conduction_band_bottom_percent": {"Fe 3d": 94, "O 2p": 2, "the rest": 3}, "shares_of_the_highest_filled_state_percent": {"Fe 3d": 92, "O 2p": 7, "the rest": 1}, "shares_of_the_lowest_empty_state_percent": {"Fe 3d": 83, "H 1s": 3, "O 2p": 2, "the rest": 11}, "other_spins_edge_below_the_valence_band_top_eV": 1.3, "other_spins_edge_above_the_conduction_band_bottom_eV": 0.5, "top_and_bottom_have_opposite_spins": false}, "ground_state": {"method": "r²SCAN+U", "program": "our DFT code", "energy_above_hull_meV_per_atom": 0, "magnetic_order": "ferromagnetic", "kind_of_order_is_decided_in_this_method": false}, "notes_on_the_results": {"notes": ["What a shell has below the lowest energy that is counted, as in the 2s bands of N, O and F, is left out, so its count can be short. That limit may run through a band here, so the marks and centres of H 1s and B 2p may depend on it.", "The remaining notes are on the crystal's structure and ground state.", "The magnetic order is undecided, since the lowest states are too close to rank with confidence.", "The electrons with a U may settle in several states, and this is the lowest that a search found in this cell."]}, "run_times": {"this_property": ["Our DFT code, r²SCAN+U single point with density of states (66 atoms, 48 k-points, 405-point k-mesh for the density of states, spin-polarised): 8.5 min on 16 vCPUs (Intel Xeon)."]}}